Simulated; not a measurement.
{"case": "Ga in place of Ge at the interface of NiGe(010) on Ge(001)", "method": "The results below are calculated by density functional theory, and not measured. Each follows the name of its functional. The learned potential PET-MAD relaxed 255 starting structures. From its lowest and displacements of the best, r²SCAN in our DFT code (PAW, 500 eV, Gaussian smearing of 0.1 eV) relaxed 26 to 0.02 eV/Å on a shifted 3×3 k-mesh, and gave the listed sites' values on 5×5. The slab has a dipole correction. Its two ends are held, at the distance that PET-MAD's relaxation or else the clean cell gave, unless r²SCAN's stress across it was over 0.3 GPa and so reset that. HSE06, also in our DFT code, ran on the whole cell at r²SCAN's structures. Its value is its difference from r²SCAN on 2×2, added to r²SCAN's. Taking that on 2×2 with another shift instead moves the energies and shifts that are given by up to 0.05 eV. For 4 of HSE06's sites our DFT code warned that a state with a gap or unpaired electrons might lie lower, which wasn't pursued. Band edges are the bulk crystal's in the same functional, placed in the cell by the potential at its atoms. For the lower density, only each region's lowest site, and any undistorted rival of a distorted one, were relaxed again by r²SCAN in a wider cell, with spin where they had it and values on 3×3. The meshes leave a change of under about 0.03 eV between the densities unresolved. A site has spin only where a moment is given. Nothing has spin–orbit coupling.", "check_against_measurements": "This method failed its check against measurements: r²SCAN missed 14 segregation and partition energies at silicides and germanides by 0.46 eV (root mean square), against 0.28 eV for guessing zero, though nearly all of those rest on one study each and about half weren't at equilibrium. Its shifts at the lowest site missed 22 measured changes in the effective barrier, mostly at unknown densities of dopant, by 0.26 eV, against 0.29 eV for guessing no change, and had the right sign for only 11 of the 15 that were 0.1 eV or more. No measurement tested the segregation energy from the semiconductor's interior, which site is lowest, the barriers themselves, or any value in HSE06 or at the lower density.", "numerical_checks": "In 24 cases at contacts, r²SCAN single points in VASP came within 0.08 eV of our DFT code's for one segregation energy each and any shift, and a finer k-mesh moved those by up to 0.04 eV. A longer search found no lower site for that energy but for a form of Se in Si that only a dense sheet can take. A slab thinner by a fifth moved four dopants' energies at one contact by up to 0.07 eV from the semiconductor's interior and 0.13 eV from the metal's.", "limits": "This is one ordered interface at 0 K, with one dopant atom in each cell. It has no steps, dislocations, vacancies, clusters or second phases, which can dominate a real sample, and nothing tests whether so much of the dopant would dissolve.", "interface": "Calculated figures here are r²SCAN's, unless another method is named. NiGe (MnP type, space group Pnma, with a = 5.31, b = 3.45 and c = 5.80 Å before straining) is laid with its (010) face on Ge(001), and its [0 0 1] direction along the semiconductor's [1 0 0]. The semiconductor has r²SCAN's own lattice, and the contact is strained to fit it, by −2.2% along that direction and +6.9% across it. This orientation was picked because it fits a small cell, and needn't be the one in which a real film grows. The Ge ends in a plane of 4 Ge. The next plane has 2 Ge, and the one over it 4 Ni and 4 Ge. At the interface, 2 Ge lie off the contact's own sites, and are counted with it. The bonds from the semiconductor to the contact, up to 1.2 times the sum of the covalent radii, are 6 Ge–Ni of 2.45 to 2.54 Å and 4 Ge–Ge of 2.48 to 2.53 Å. The slab has 30 Å of the semiconductor under 16 Å of the contact. The contact's far face is held on the strained crystal's sites, and is bare. Hydrogen closes every bond of the semiconductor's far face. The learned potential PET-MAD searched over where each crystal ends and how the two lie, with single atoms of Ni and Ge added or removed, and r²SCAN relaxed 10 of its lowest structures. The lowest of those was taken. Short anneals with that potential then found no lower arrangement of the same atoms. The search may have missed a lower structure, and kept only abrupt ones, so any mixing or further reaction of the two crystals is left out. The structure wasn't compared with a measured one.", "definitions": "The segregation energy is that of the cell with Ga on the lowest site found at the interface, less that with it on the lowest found in one side's interior, both in place of Ge. It is negative where the dopant prefers the interface, which reaches from about 3.9 Å under the boundary to 4.3 Å over it. The boundary is the height at which Ge, below, meets NiGe. The energies in sites count from that lowest site at the interface. Every cell is neutral and has one dopant, so in an interior too the dopants form a sheet. Its carriers can pass to the other side, 1 to 2 nm away, so that reference isn't a bulk crystal's at a set Fermi level. The shift is the doped cell's barrier for electrons less the clean cell's, from the electrostatic potential at the deep atoms of each side, so that it includes any band bending in the first 1 to 2 nm. The barrier for holes changes by as much the other way. A barrier lies between the Fermi level and a band edge of bulk Ge, and is negative where the Fermi level is in that band. Ga was also tried in place of Ni or as an interstitial, with DFT only where the potential put that near the lowest. Sites that replace different atoms are compared at the chemical potentials that the crystals Ge and NiGe set.", "warnings": ["HSE06 had a coarse k-mesh here, on which other contacts' shifts were up to about 0.1 eV off.", "Some of these results are doubtful; see the notes after them."], "dopant_density_in_1e14_per_cm2": 1.55, "segregation_energy_eV": {"from the interior of Ge": {"r2SCAN": -0.62, "HSE06": -0.8}, "from the interior of NiGe": {"r2SCAN": -0.11, "HSE06": -0.14}}, "electron_barrier_shift_eV": {"r2SCAN": 0.01, "HSE06": 0.0}, "lowest_site_at_the_interface": {"relaxed_in": "r2SCAN", "place": "the second atomic layer of NiGe", "sort": "in place of Ge", "height_over_the_boundary_A": 1.9, "neighbours": "4 Ni at 2.38 to 2.50 Å and 2 Ge at 2.51 to 2.63 Å", "replaces_atom": 87}, "partition_energy_eV": {"inside NiGe less inside Ge": {"r2SCAN": -0.5, "HSE06": -0.66}}, "barriers_eV": {"r2SCAN": {"clean": {"for electrons": 0.35, "for holes": 0.01}, "doped": {"for electrons": 0.36, "for holes": 0.0}}, "HSE06": {"clean": {"for electrons": 0.64, "for holes": 0.11}, "doped": {"for electrons": 0.64, "for holes": 0.11}}}, "at_a_lower_density_in_r2SCAN": {"dopant_density_in_1e14_per_cm2": 0.78, "segregation_energy_eV": {"from the interior of Ge": -0.49, "from the interior of NiGe": -0.1}, "electron_barrier_shift_eV": 0.0, "neighbours_at_the_interface": "4 Ni at 2.38 to 2.50 Å and 2 Ge at 2.51 to 2.63 Å"}, "sites": [{"relaxed_in": "r2SCAN", "place": "the interior of Ge", "sort": "in place of Ge", "height_over_the_boundary_A": -16.0, "neighbours": "4 Ge at 2.42 to 2.43 Å", "replaces_atom": 40, "counts_as_the_interface": false, "energy_eV": {"r2SCAN": 0.62, "HSE06": 0.8}, "raises_the_upper_ends_levels_against_the_lowers_by_eV": {"r2SCAN": -0.2}}, {"relaxed_in": "r2SCAN", "place": "the seventh atomic layer of Ge", "sort": "in place of Ge", "height_over_the_boundary_A": -8.9, "neighbours": "4 Ge at 2.42 to 2.43 Å", "replaces_atom": 54, "counts_as_the_interface": false, "energy_eV": {"r2SCAN": 0.58}, "raises_the_upper_ends_levels_against_the_lowers_by_eV": {"r2SCAN": -0.1}}, {"relaxed_in": "r2SCAN", "place": "the third atomic layer of Ge", "sort": "in place of Ge", "height_over_the_boundary_A": -3.2, "neighbours": "4 Ge at 2.42 to 2.46 Å", "replaces_atom": 82, "counts_as_the_interface": true, "energy_eV": {"r2SCAN": 0.44, "HSE06": 0.52}, "electron_barrier_shift_eV": {"r2SCAN": 0.09, "HSE06": 0.15}}, {"relaxed_in": "r2SCAN", "place": "the first atomic layer of Ge", "sort": "in place of Ge", "height_over_the_boundary_A": -0.3, "neighbours": "2 Ni at 2.47 to 2.59 Å and 3 Ge at 2.47 to 2.52 Å", "replaces_atom": 84, "counts_as_the_interface": true, "energy_eV": {"r2SCAN": 0.18}, "electron_barrier_shift_eV": {"r2SCAN": 0.06}}, {"relaxed_in": "r2SCAN", "place": "the second atomic layer of NiGe", "sort": "in place of Ge", "height_over_the_boundary_A": 1.9, "neighbours": "4 Ni at 2.38 to 2.50 Å and 2 Ge at 2.51 to 2.63 Å", "replaces_atom": 87, "counts_as_the_interface": true, "energy_eV": {"r2SCAN": 0.0, "HSE06": 0.0}, "electron_barrier_shift_eV": {"r2SCAN": 0.01, "HSE06": 0.0}}, {"relaxed_in": "r2SCAN", "place": "the third atomic layer of NiGe", "sort": "in place of Ge", "height_over_the_boundary_A": 3.3, "neighbours": "6 Ni at 2.37 to 2.59 Å and 1 Ge at 2.78 Å", "replaces_atom": 93, "counts_as_the_interface": true, "energy_eV": {"r2SCAN": 0.13}, "electron_barrier_shift_eV": {"r2SCAN": 0.01}}, {"relaxed_in": "r2SCAN", "place": "the third atomic layer of NiGe", "sort": "in place of Ge", "height_over_the_boundary_A": 3.4, "neighbours": "6 Ni at 2.37 to 2.63 Å and 1 Ge at 2.68 Å", "replaces_atom": 96, "counts_as_the_interface": true, "energy_eV": {"r2SCAN": 0.03, "HSE06": 0.0}, "electron_barrier_shift_eV": {"r2SCAN": 0.01, "HSE06": 0.01}}, {"relaxed_in": "r2SCAN", "place": "the interior of NiGe", "sort": "in place of Ge", "height_over_the_boundary_A": 8.4, "neighbours": "6 Ni at 2.39 to 2.53 Å", "replaces_atom": 134, "counts_as_the_interface": false, "energy_eV": {"r2SCAN": 0.11, "HSE06": 0.14}}, {"relaxed_in": "r2SCAN", "place": "the interior of NiGe", "sort": "in place of Ge", "height_over_the_boundary_A": 10.0, "neighbours": "6 Ni at 2.39 to 2.53 Å", "replaces_atom": 142, "counts_as_the_interface": false, "energy_eV": {"r2SCAN": 0.14}}], "change_in_an_electrons_potential_energy": {"about": "In r²SCAN, with the dopant on that lowest site: the median over the other atoms in slices of 4 Å, against the deep atoms of Ge.", "height_over_the_boundary_A": [-29, -26, -22, -17, -14, -10, -6, -2, 2, 6, 10, 14, 17], "eV": [0.0, 0.0, 0.0, 0.0, 0.0, 0.0, 0.01, 0.01, 0.02, 0.01, -0.01, -0.01, -0.01]}, "structures": {"about": "Cartesian positions in Å, both relaxed in r²SCAN. The doped one has the lowest site at the interface, and began from PET-MAD's relaxed structure. Atoms count from 1.", "cell": [[8.0261, 0.0, 0.0], [0.0, 8.0261, 0.0], [0.0, 0.0, 61.1142]], "boundary_z": 37.95, "held_atoms": [1, 2, 8, 9, 15, 16, 22, 23, 29, 30, 31, 32, 33, 34, 35, 36, 144, 145, 148, 149, 151, 152, 153, 154, 168, 169, 172, 173, 175, 176, 177, 178], "clean": ["Ge 3.985 5.715 7.808", "Ge 5.991 2.055 9.137", "Ge 5.990 4.057 10.553", "Ge 7.996 8.018 11.969", "Ge 7.996 1.998 13.388", "Ge 1.976 6.015 14.808", "Ge 1.975 8.021 16.228", "Ge 3.984 1.701 7.810", "Ge 5.990 6.068 9.138", "Ge 5.990 0.044 10.553", "Ge 7.996 4.005 11.969", "Ge 7.996 6.011 13.388", "Ge 1.976 2.002 14.808", "Ge 1.975 4.008 16.229", "Ge 7.997 5.714 7.810", "Ge 1.977 2.055 9.137", "Ge 1.977 4.057 10.553", "Ge 3.983 8.018 11.969", "Ge 3.983 1.998 13.388", "Ge 5.989 6.015 14.808", "Ge 5.988 8.021 16.229", "Ge 7.997 1.702 7.808", "Ge 1.979 6.068 9.137", "Ge 1.977 0.044 10.552", "Ge 3.983 4.005 11.969", "Ge 3.983 6.011 13.388", "Ge 5.989 2.002 14.808", "Ge 5.988 4.008 16.228", "H 3.984 4.208 7.546", "H 3.985 6.365 6.424", "H 3.985 2.345 6.423", "H 3.983 0.193 7.555", "H 7.997 6.357 6.423", "H 7.998 4.206 7.557", "H 7.997 2.353 6.425", "H 7.997 0.195 7.545", "Ge 3.982 4.007 17.649", "Ge 3.981 6.013 19.071", "Ge 5.987 1.998 20.492", "Ge 5.987 4.005 21.912", "Ge 7.994 8.017 23.334", "Ge 7.992 1.996 24.757", "Ge 1.972 6.005 26.178", "Ge 1.973 8.015 27.591", "Ge 3.988 4.002 29.017", "Ge 3.981 8.020 17.650", "Ge 3.981 2.000 19.071", "Ge 5.987 6.012 20.492", "Ge 5.986 8.018 21.915", "Ge 7.991 4.004 23.335", "Ge 7.992 6.010 24.756", "Ge 1.973 2.000 26.177", "Ge 1.970 4.002 27.607", "Ge 3.969 8.012 29.023", "Ge 7.994 4.007 17.650", "Ge 7.994 6.013 19.071", "Ge 1.974 1.999 20.492", "Ge 1.973 4.005 21.915", "Ge 3.978 8.017 23.335", "Ge 3.979 1.997 24.756", "Ge 5.986 6.013 26.178", "Ge 5.983 8.015 27.607", "Ge 7.982 3.999 29.023", "Ge 7.995 8.020 17.649", "Ge 7.994 2.000 19.071", "Ge 1.974 6.011 20.492", "Ge 1.974 8.018 21.912", "Ge 3.981 4.004 23.334", "Ge 3.979 6.009 24.757", "Ge 5.985 1.992 26.178", "Ge 5.986 4.002 27.591", "Ge 8.001 8.015 29.017", "Ge 3.977 6.003 30.444", "Ge 5.981 1.965 31.864", "Ge 5.987 4.000 33.226", "Ge 0.027 -0.008 34.689", "Ge 7.961 1.966 36.166", "Ge 1.948 5.581 37.628", "Ge 3.978 1.997 30.438", "Ge 5.988 6.033 31.862", "Ge 5.971 8.010 33.342", "Ge 7.919 3.984 34.728", "Ge 8.013 6.022 36.116", "Ge 2.004 2.338 37.580", "Ni 1.621 3.924 39.402", "Ni 3.011 1.467 39.757", "Ge 3.442 7.171 39.843", "Ge 3.871 3.699 39.835", "Ni 1.663 7.897 41.412", "Ni 1.603 3.942 43.043", "Ni 3.154 1.412 42.972", "Ni 3.164 5.394 41.358", "Ge 0.844 5.525 41.235", "Ge 3.316 7.098 43.036", "Ge 3.941 3.741 43.020", "Ge 1.482 2.252 41.350", "Ni 1.658 7.904 44.644", "Ni 3.160 5.394 44.689", "Ge 0.808 5.582 44.674", "Ge 1.494 2.205 44.670", "Ge 5.664 3.999 38.279", "Ge 7.990 1.990 30.444", "Ge 1.968 5.978 31.864", "Ge 1.974 8.013 33.226", "Ge 4.040 4.005 34.689", "Ge 3.948 5.979 36.166", "Ge 5.961 1.568 37.628", "Ge 7.991 6.010 30.438", "Ge 1.975 2.020 31.862", "Ge 1.958 3.997 33.342", "Ge 3.906 7.997 34.728", "Ge 4.000 2.009 36.116", "Ge 6.017 6.352 37.580", "Ni 5.634 7.937 39.402", "Ni 7.024 5.480 39.757", "Ge 7.455 3.158 39.843", "Ge 7.885 7.712 39.835", "Ni 5.676 3.884 41.412", "Ni 5.616 7.955 43.043", "Ni 7.167 5.425 42.972", "Ni 7.177 1.381 41.358", "Ge 4.857 1.512 41.235", "Ge 7.329 3.085 43.036", "Ge 7.954 7.754 43.020", "Ge 5.495 6.265 41.350", "Ni 5.671 3.891 44.644", "Ni 7.173 1.381 44.689", "Ge 4.821 1.569 44.674", "Ge 5.507 6.218 44.670", "Ge 1.651 8.012 38.279", "Ni 5.644 7.931 46.319", "Ni 7.140 5.427 46.346", "Ge 7.312 3.100 46.333", "Ge 7.992 7.752 46.331", "Ni 5.672 3.890 48.016", "Ni 5.629 7.937 49.647", "Ni 7.141 5.429 49.650", "Ni 7.174 1.380 47.969", "Ge 4.839 1.558 47.992", "Ge 7.332 3.082 49.636", "Ge 7.960 7.753 49.637", "Ge 5.490 6.231 47.989", "Ni 5.668 3.887 51.264", "Ni 5.629 7.942 52.956", "Ni 7.132 5.433 52.956", "Ni 7.174 1.377 51.282", "Ge 4.840 1.564 51.323", "Ge 7.310 3.095 52.956", "Ge 7.966 7.765 52.956", "Ge 5.484 6.222 51.320", "Ni 5.661 3.897 54.614", "Ni 7.165 1.387 54.614", "Ge 4.827 1.565 54.614", "Ge 5.484 6.234 54.614", "Ni 1.631 3.918 46.319", "Ni 3.127 1.414 46.346", "Ge 3.299 7.114 46.333", "Ge 3.979 3.739 46.331", "Ni 1.659 7.903 48.016", "Ni 1.616 3.924 49.647", "Ni 3.128 1.416 49.650", "Ni 3.161 5.393 47.969", "Ge 0.826 5.571 47.992", "Ge 3.319 7.095 49.636", "Ge 3.947 3.740 49.637", "Ge 1.477 2.218 47.989", "Ni 1.655 7.900 51.264", "Ni 1.616 3.929 52.956", "Ni 3.119 1.419 52.956", "Ni 3.161 5.390 51.282", "Ge 0.827 5.577 51.323", "Ge 3.296 7.108 52.956", "Ge 3.953 3.752 52.956", "Ge 1.471 2.209 51.320", "Ni 1.648 7.910 54.614", "Ni 3.151 5.400 54.614", "Ge 0.814 5.578 54.614", "Ge 1.470 2.221 54.614"], "doped": ["Ge 3.985 5.715 7.807", "Ge 5.991 2.055 9.136", "Ge 5.989 4.057 10.551", "Ge 7.996 8.019 11.967", "Ge 7.994 1.999 13.386", "Ge 1.974 6.017 14.806", "Ge 1.973 8.023 16.226", "Ge 3.984 1.701 7.808", "Ge 5.990 6.068 9.136", "Ge 5.989 0.044 10.551", "Ge 7.996 4.006 11.967", "Ge 7.994 6.012 13.386", "Ge 1.974 2.004 14.806", "Ge 1.973 4.010 16.227", "Ge 7.998 5.714 7.809", "Ge 1.977 2.055 9.136", "Ge 1.976 4.057 10.551", "Ge 3.983 8.019 11.967", "Ge 3.981 1.999 13.386", "Ge 5.987 6.017 14.806", "Ge 5.986 8.023 16.227", "Ge 7.997 1.702 7.807", "Ge 1.979 6.068 9.136", "Ge 1.977 0.044 10.551", "Ge 3.983 4.006 11.967", "Ge 3.981 6.012 13.386", "Ge 5.988 2.004 14.806", "Ge 5.986 4.010 16.226", "H 3.984 4.208 7.545", "H 3.985 6.365 6.423", "H 3.985 2.345 6.422", "H 3.983 0.193 7.554", "H 7.997 6.357 6.422", "H 7.998 4.206 7.556", "H 7.997 2.353 6.423", "H 7.998 0.195 7.543", "Ge 3.980 4.009 17.647", "Ge 3.978 6.015 19.068", "Ge 5.984 2.001 20.490", "Ge 5.984 4.008 21.909", "Ge 7.991 8.020 23.332", "Ge 7.988 2.000 24.754", "Ge 1.968 6.008 26.176", "Ge 1.969 8.019 27.588", "Ge 3.984 4.006 29.016", "Ge 3.979 8.022 17.647", "Ge 3.978 2.002 19.068", "Ge 5.984 6.015 20.490", "Ge 5.983 8.021 21.912", "Ge 7.988 4.007 23.333", "Ge 7.988 6.014 24.754", "Ge 1.969 2.003 26.175", "Ge 1.966 4.005 27.606", "Ge 3.964 8.016 29.021", "Ge 7.992 4.009 17.648", "Ge 7.991 6.015 19.068", "Ge 1.971 2.002 20.490", "Ge 1.970 4.008 21.912", "Ge 3.975 8.020 23.333", "Ge 3.975 2.001 24.753", "Ge 5.982 6.016 26.176", "Ge 5.979 8.019 27.605", "Ge 7.977 4.003 29.021", "Ge 7.993 8.022 17.647", "Ge 7.991 2.002 19.068", "Ge 1.971 6.014 20.490", "Ge 1.970 8.021 21.910", "Ge 3.978 4.007 23.332", "Ge 3.975 6.013 24.754", "Ge 5.981 1.995 26.175", "Ge 5.982 4.006 27.589", "Ge 7.997 8.019 29.015", "Ge 3.972 6.008 30.443", "Ge 5.976 1.968 31.863", "Ge 5.983 4.004 33.222", "Ge 0.025 -0.004 34.691", "Ge 7.957 1.970 36.164", "Ge 1.935 5.617 37.630", "Ge 3.973 2.000 30.438", "Ge 5.983 6.038 31.860", "Ge 5.969 8.014 33.343", "Ge 7.911 3.990 34.728", "Ge 8.002 6.025 36.119", "Ge 1.992 2.347 37.576", "Ni 1.620 3.948 39.396", "Ni 3.024 1.478 39.740", "Ga 3.446 7.143 39.878", "Ge 3.869 3.703 39.831", "Ni 1.632 7.925 41.404", "Ni 1.599 3.931 43.053", "Ni 3.159 1.408 42.953", "Ni 3.172 5.342 41.412", "Ge 0.867 5.547 41.226", "Ge 3.302 7.105 43.005", "Ge 3.957 3.712 43.024", "Ge 1.495 2.264 41.338", "Ni 1.659 7.899 44.642", "Ni 3.154 5.396 44.652", "Ge 0.795 5.588 44.656", "Ge 1.496 2.191 44.662", "Ge 5.671 4.014 38.288", "Ge 7.985 1.994 30.443", "Ge 1.962 5.982 31.862", "Ge 1.970 8.017 33.224", "Ge 4.035 4.011 34.684", "Ge 3.936 5.983 36.163", "Ge 5.951 1.585 37.619", "Ge 7.986 6.015 30.436", "Ge 1.969 2.025 31.862", "Ge 1.950 4.003 33.342", "Ge 3.902 8.002 34.727", "Ge 3.986 2.017 36.112", "Ge 6.004 6.369 37.580", "Ni 5.649 7.966 39.385", "Ni 7.042 5.489 39.757", "Ge 7.462 3.168 39.846", "Ge 7.882 7.733 39.818", "Ni 5.685 3.881 41.401", "Ni 5.613 7.944 43.031", "Ni 7.157 5.439 42.941", "Ni 7.173 1.390 41.356", "Ge 4.857 1.502 41.208", "Ge 7.328 3.096 43.030", "Ge 7.951 7.758 43.011", "Ge 5.468 6.269 41.308", "Ni 5.678 3.886 44.650", "Ni 7.170 1.379 44.674", "Ge 4.817 1.560 44.664", "Ge 5.505 6.211 44.657", "Ge 1.685 8.025 38.318", "Ni 5.644 7.927 46.305", "Ni 7.140 5.426 46.343", "Ge 7.314 3.095 46.327", "Ge 7.988 7.751 46.325", "Ni 5.667 3.890 48.002", "Ni 5.630 7.935 49.647", "Ni 7.142 5.429 49.637", "Ni 7.177 1.376 47.970", "Ge 4.843 1.553 47.984", "Ge 7.329 3.084 49.630", "Ge 7.964 7.750 49.632", "Ge 5.488 6.233 47.982", "Ni 5.669 3.886 51.264", "Ni 5.629 7.942 52.956", "Ni 7.132 5.433 52.956", "Ni 7.173 1.377 51.277", "Ge 4.836 1.564 51.317", "Ge 7.310 3.095 52.956", "Ge 7.966 7.765 52.956", "Ge 5.487 6.220 51.318", "Ni 5.661 3.897 54.614", "Ni 7.165 1.387 54.614", "Ge 4.827 1.565 54.614", "Ge 5.484 6.234 54.614", "Ni 1.628 3.918 46.289", "Ni 3.130 1.407 46.346", "Ge 3.301 7.102 46.319", "Ge 3.972 3.741 46.318", "Ni 1.659 7.901 48.004", "Ni 1.616 3.921 49.650", "Ni 3.128 1.417 49.637", "Ni 3.161 5.388 47.968", "Ge 0.830 5.564 47.982", "Ge 3.316 7.096 49.630", "Ge 3.950 3.739 49.635", "Ge 1.476 2.223 47.977", "Ni 1.656 7.899 51.262", "Ni 1.616 3.929 52.956", "Ni 3.119 1.420 52.956", "Ni 3.159 5.391 51.279", "Ge 0.823 5.576 51.318", "Ge 3.297 7.108 52.956", "Ge 3.953 3.752 52.956", "Ge 1.472 2.206 51.318", "Ni 1.648 7.910 54.614", "Ni 3.152 5.400 54.614", "Ge 0.814 5.578 54.614", "Ge 1.471 2.221 54.614"]}, "notes_on_the_results": {"warnings": ["In r²SCAN the Fermi level of the clean and doped cells lies at or past a band edge of Ge. Carriers then limit the shift, which depends on the method's gap and the slab's thickness."]}, "run_times": ["r²SCAN relaxation in our DFT code, 28 runs (178 to 179 atoms): 524 to 1,498 s each on 16 vCPUs (AMD EPYC).", "search of the dopant's sites with the learned potential PET-MAD (178 atoms): 705 s on 16 vCPUs (AMD EPYC).", "r²SCAN single point in our DFT code, 14 runs (2 to 178 atoms): 5 to 236 s each on 16 vCPUs (AMD EPYC).", "r²SCAN single point in our DFT code, 13 runs (178 atoms): 260 to 634 s each on 32 vCPUs (AMD EPYC).", "HSE06 single point in our DFT code, 12 runs (178 atoms): 299 to 504 s each on 32 vCPUs (AMD EPYC).", "r²SCAN relaxation in our DFT code, 6 runs (356 atoms): 485 to 1,063 s each on 32 vCPUs (AMD EPYC).", "r²SCAN single point in our DFT code, 4 runs (356 atoms): 541 to 2,002 s each on 60 vCPUs (Intel Xeon).", "r²SCAN band edges of a bulk crystal in our DFT code, 2 runs (2 atoms): 6 to 7 s each on 16 vCPUs (AMD EPYC).", "HSE06 band edges of a bulk crystal in our DFT code (2 atoms): 9 s on 16 vCPUs (AMD EPYC)."]}